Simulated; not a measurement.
{"formula": "MgZnSe2", "space_group": "I-42d", "property": "point defect", "of": {"defect": "Li on Mg's site"}, "method": {"name": "HSE06 supercell at one k-point, with the atoms held where r²SCAN+rVV10 left them after a search in PBEsol, and corrected for its size", "program": "VASP 6.6.1, with our DFT code for the band gap and the permittivities, and pydefect 0.10.1 for the correction", "known_error": "Only two deep acceptors' levels were checked, which were 0.06 and 0.13 eV deeper than measured; it binds localised holes less deeply than our study in r²SCAN, by up to 2 eV in the widest gaps."}, "notes": ["Charges from +1 to −1 were calculated, in a supercell of 48 atoms whose images lie 10.8 Å apart. There, at one mean-value k-point, away from Γ, VASP relaxed eight defect structures with PBEsol, and then, with r²SCAN+rVV10, the best at each charge that the defect held. A relaxation stops, often at its first step in the second functional, once it is predicted to gain under 4 meV more in the first or 8 meV in the second, and that gain is counted. One that runs out of steps may have up to 50 meV left. The size correction (after Kumagai and Oba) uses a static permittivity of 7.8 to 7.9 by axis.", "This Li has no valence electron left to give once the defect's charge is −1, so at +1 the further holes are on the host's atoms, some of which may have formed a new bond. Only the nearest neighbours are listed, so longer bonds may be left out.", "The remaining notes are on the crystal's structure and ground state.", "The gap in r²SCAN+rVV10 is typically 20 to 30% too narrow, by our tests."], "caution": "Some of these results are doubtful; see the notes after them.", "values": {"host_band_gap_eV": 3.06, "stable_charges": null, "transition_levels": [{"charges": "+1/-1", "above_valence_band_eV": null, "below_conduction_band_eV": null}]}, "structure": {"cell": {"a": 5.8, "c": 11.514}, "sites": [["Mg", "4a", 0, 0, 0], ["Zn", "4b", 0, 0, 0.5], ["Se", "8d", 0.2657, 0.25, 0.125]], "relaxed_in": "r²SCAN+rVV10", "starting_structure": "a calculated one from the Alexandria database"}, "ground_state": {"method": "r²SCAN+rVV10", "program": "our DFT code", "energy_above_hull_meV_per_atom": 25, "magnetic_order": "none"}, "notes_on_the_results": {"notes": ["VASP then ran HSE06 on three of the defect's structures and on the perfect cell, with the atoms held. Those are the states that were stable in r²SCAN or might become so, and the hybrid hasn't tested any other charge. The valence-band top is the perfect cell's highest level, moved by r²SCAN's step from its k-point to the true top, and the gap of 3.1 eV is HSE06's by our DFT code.", "As the Fermi level rises through the gap, the defect's charge seems to go from +1 to −1. (+1/−1) isn't settled: at a charge of 0, the study in r²SCAN, with self-interaction taken out, traps its hole, and the hybrid binds it less than that study does, and by under 0.6 eV if at all, on a structure from that study. Whatever that state's energy, the charges +1 and −1 cross 0.38 eV above the valence-band top and 2.68 eV below the conduction-band bottom, so the acceptor level is at least that deep. The charge of +1 may not be stable at all, since the state at a charge of 0 may lie lower.", "Counting from the valence-band top, the study from r²SCAN+rVV10's energies, in the same gap, has (0/−1) at 0.64 eV. That study's energy at a charge of 0 isn't plain r²SCAN's, whose self-interaction tends to spread a carrier. The trapped hole's energy is taken from its orbital, as calculated in the same structure without that carrier.", "At a charge of −1, it has 4 Se at 2.50 Å, where Mg had 4 Se at 2.56 Å. At a charge of +1, it has 4 Se at 2.39 to 2.59 Å, where Mg had 4 Se at 2.56 Å, and lies 0.5 Å off the site, and one Se atom has moved 1.1 Å off its site.", "With self-interaction taken out, the study in r²SCAN traps a hole 0.64 eV from the valence-band top, at a charge of 0. Methods can differ by half an eV or more on such a carrier, even on one structure.", "These further numbers aren't settled. A state at a charge of 0 isn't counted, since a carrier is bound less than in r²SCAN with its self-interaction taken out. If it is counted, then by HSE06's own states, at +1, 0 and −1, the metastable (0/−1) lies 0.30 eV above the valence-band top. The energy of so spread a hole depends on the cell. At its one k-point, the perfect crystal's highest filled level lies 0.09 eV below the valence-band top, and the hole gains up to 0.11 eV by exchange with itself.", "No starting structure put a second hole into the first one's distortion, so a state with two may lie lower than any here, which would deepen its level or add one.", "HSE06 often makes so wide a gap too narrow, by a few tenths of an eV or, in the widest, by over 2 eV, so levels may lie further from one edge or both than is given, and one just inside the true gap may be missed.", "Another form of this crystal is 1 meV per atom lower, so this one may be unstable to a distortion that this supercell can't hold."]}, "run_times": {"this_property": ["Our DFT code, r²SCAN single point, 2 runs (8 atoms): 7 s (75 k-points) and 12 s (200 k-points) on 4 vCPUs (AMD EPYC).", "Our DFT code, r²SCAN single point with band energies, 3 runs (8 atoms): from 9 s (75 k-points, bands at 3 k-points) to 16 s (75 k-points, bands at 49 k-points) on 4 vCPUs (AMD EPYC), summing to 34 s.", "Our DFT code, HSE06 single point (8 atoms, 75 k-points): 32 s on 16 vCPUs (AMD EPYC).", "Our DFT code, r²SCAN DFPT Γ-point phonons, permittivity and Born charges with their ground state (8 atoms, 75 k-points, further k-points of its own for the field's response): 28 s on 16 vCPUs (AMD EPYC).", "pydefect, finite-size charge corrections, 13 runs: 2 to 5 s each on 4 vCPUs (AMD EPYC), summing to 46 s.", "Its runs, timed or not, include those on the perfect crystal, and the semilocal search for the defect's structures."]}}